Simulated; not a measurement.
{"series": "on hydroxylated monoclinic HfO₂(-111), with 2.3 terminal OH and 2.3 bridging OH per nm²: SiMeL₃ binds at O–H and loses L as HL", "what_changes": "the ligand L", "about": "These values are gathered from the members' own records, and the series may have further members that aren't given here. A pair of members is compared in the methods that have both. The methods disagree on it if two put it in opposite orders, each by more than any stated margin, and it's otherwise too close to tell if one is within that margin. Signs are counted likewise. A percentage is null where the mean size is within the margin. Agreement between methods doesn't show that they're right.", "quantities": [{"quantity": "the adsorption energy, in eV", "methods_and_checks": ["Plane-wave PAW DFT on slabs in VASP 6.6.1, with no zero-point terms. A learned potential proposed the structures, r²SCAN+rVV10 converged them, and any other method is a single point on those. This sort of step missed our check against measurements. Against 4 measured apparent activation energies, of silanes with silica's OH and of water with Al–CH₃, with zero-point terms added, r²SCAN+rVV10 was off by 0.27 eV on average (31% of their mean size), and too low in 2. On the same structures the error was 0.26 eV (30%) in HSE06-D3(BJ), 0.28 eV (33%) in rev-vdW-DF2, 0.48 eV (56%) in RPBE. Of 5 differences over 0.3 eV between those cases, r²SCAN+rVV10 had the right sign in 3, and was off by 0.45 eV (55%) on average. One reference was measured in supercritical CO₂, and one is our slope through two measured rates. No barrier of a metal precursor, or on a nitride, was checked. As a rough test of energies, one molecule's ligand exchanges in r²SCAN+rVV10 released this share of a whole cycle's measured heat, which includes the film's condensation: 72% for Al₂O₃. These checks, and any counts of repeated searches, are from calculations in our DFT code, another code. On our DFT code's structures for 81 cases, VASP's barriers and energies differed from that code's by a mean 0.016 eV in r²SCAN+rVV10 (1.4% of their mean size), by 0.009 eV or less in HSE06-D3(BJ) and RPBE (under 1%), and by 0.031 eV in rev-vdW-DF2 (3%). In the 38 quickest of 64 cases that were repeated whole, r²SCAN+rVV10's values differed by a median 0.013 eV (1%). But three of those searches ended with another path or site, and had values up to fourfold, or 1.5 eV, apart. RPBE has no dispersion term, so can put a state that dispersion binds, as it does a large adsorbed molecule, far too high. The methods' agreement is therefore also counted without it."], "members": [{"member": "Cl", "note": "Its own record lists a doubt. Its adsorbed state lies past the path's highest saddle, and isn't the one in which the gas first binds.", "r²SCAN+rVV10": -1.34, "HSE06-D3(BJ)": -1.48, "rev-vdW-DF2": -1.12, "RPBE": 0.26}, {"member": "H", "r²SCAN+rVV10": -0.64, "HSE06-D3(BJ)": -0.7, "rev-vdW-DF2": -0.53, "RPBE": 0.22}], "agreement": {"margin": 0.03, "all methods but RPBE": {"on_each_member's_sign": {"agree": 2, "disagree": 0}, "on_each_pair's_order": {"agree": 1, "disagree": 0}}, "all methods": {"on_each_member's_sign": {"agree": 0, "disagree": 2}, "on_each_pair's_order": {"agree": 0, "disagree": 1}}, "HSE06-D3(BJ) against r²SCAN+rVV10": {"on_each_member's_sign": {"agree": 2, "disagree": 0}, "on_each_pair's_order": {"agree": 1, "disagree": 0}, "mean_difference": -0.1, "mean_absolute_difference_as_percent_of_the_mean_size": 10.1, "mean_absolute_difference_in_changes_between_members_as_percent_of_their_mean_size": 11.4}, "rev-vdW-DF2 against r²SCAN+rVV10": {"on_each_member's_sign": {"agree": 2, "disagree": 0}, "on_each_pair's_order": {"agree": 1, "disagree": 0}, "mean_difference": 0.165, "mean_absolute_difference_as_percent_of_the_mean_size": 16.7, "mean_absolute_difference_in_changes_between_members_as_percent_of_their_mean_size": 15.7}, "RPBE against r²SCAN+rVV10": {"on_each_member's_sign": {"agree": 0, "disagree": 2}, "on_each_pair's_order": {"agree": 0, "disagree": 1}, "mean_difference": 1.23, "mean_absolute_difference_as_percent_of_the_mean_size": 124.2, "mean_absolute_difference_in_changes_between_members_as_percent_of_their_mean_size": 105.7}}}, {"quantity": "the reaction energy, in eV", "methods_and_checks": ["Plane-wave PAW DFT on slabs in VASP 6.6.1, with no zero-point terms. A learned potential proposed the structures, r²SCAN+rVV10 converged them, and any other method is a single point on those. This sort of step missed our check against measurements. Against 4 measured apparent activation energies, of silanes with silica's OH and of water with Al–CH₃, with zero-point terms added, r²SCAN+rVV10 was off by 0.27 eV on average (31% of their mean size), and too low in 2. On the same structures the error was 0.26 eV (30%) in HSE06-D3(BJ), 0.28 eV (33%) in rev-vdW-DF2, 0.48 eV (56%) in RPBE. Of 5 differences over 0.3 eV between those cases, r²SCAN+rVV10 had the right sign in 3, and was off by 0.45 eV (55%) on average. One reference was measured in supercritical CO₂, and one is our slope through two measured rates. No barrier of a metal precursor, or on a nitride, was checked. As a rough test of energies, one molecule's ligand exchanges in r²SCAN+rVV10 released this share of a whole cycle's measured heat, which includes the film's condensation: 72% for Al₂O₃. These checks, and any counts of repeated searches, are from calculations in our DFT code, another code. On our DFT code's structures for 81 cases, VASP's barriers and energies differed from that code's by a mean 0.016 eV in r²SCAN+rVV10 (1.4% of their mean size), by 0.009 eV or less in HSE06-D3(BJ) and RPBE (under 1%), and by 0.031 eV in rev-vdW-DF2 (3%). In the 38 quickest of 64 cases that were repeated whole, r²SCAN+rVV10's values differed by a median 0.013 eV (1%). But three of those searches ended with another path or site, and had values up to fourfold, or 1.5 eV, apart. RPBE has no dispersion term, so can put a state that dispersion binds, as it does a large adsorbed molecule, far too high. The methods' agreement is therefore also counted without it."], "members": [{"member": "Cl", "note": "Its own record lists a doubt. In RPBE another of its products lies lower.", "r²SCAN+rVV10": -1.11, "HSE06-D3(BJ)": -1.22, "rev-vdW-DF2": -0.94, "RPBE": -0.05}, {"member": "H", "note": "In RPBE another of its products lies lower.", "r²SCAN+rVV10": -1.39, "HSE06-D3(BJ)": -1.49, "rev-vdW-DF2": -1.14, "RPBE": -0.3}], "agreement": {"margin": 0.03, "all methods but RPBE": {"on_each_member's_sign": {"agree": 2, "disagree": 0}, "on_each_pair's_order": {"agree": 1, "disagree": 0}}, "all methods": {"on_each_member's_sign": {"agree": 2, "disagree": 0}, "on_each_pair's_order": {"agree": 1, "disagree": 0}}, "HSE06-D3(BJ) against r²SCAN+rVV10": {"on_each_member's_sign": {"agree": 2, "disagree": 0}, "on_each_pair's_order": {"agree": 1, "disagree": 0}, "mean_difference": -0.105, "mean_absolute_difference_as_percent_of_the_mean_size": 8.4, "mean_absolute_difference_in_changes_between_members_as_percent_of_their_mean_size": 3.6}, "rev-vdW-DF2 against r²SCAN+rVV10": {"on_each_member's_sign": {"agree": 2, "disagree": 0}, "on_each_pair's_order": {"agree": 1, "disagree": 0}, "mean_difference": 0.21, "mean_absolute_difference_as_percent_of_the_mean_size": 16.8, "mean_absolute_difference_in_changes_between_members_as_percent_of_their_mean_size": 28.6}, "RPBE against r²SCAN+rVV10": {"on_each_member's_sign": {"agree": 2, "disagree": 0}, "on_each_pair's_order": {"agree": 1, "disagree": 0}, "mean_difference": 1.07, "mean_absolute_difference_as_percent_of_the_mean_size": 86.0, "mean_absolute_difference_in_changes_between_members_as_percent_of_their_mean_size": 10.7}}}]}